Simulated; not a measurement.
{"formula": "Tl", "space_group": "Im-3m", "property": "electron–phonon coupling and superconductivity", "method": {"name": "An attempt at harmonic phonons and their coupling to the electrons by linear response in r²SCAN, without spin–orbit coupling", "program": "dft", "known_error": "In our tests, several metals that have been made had an imaginary phonon in PBEsol, and of the 48 that didn't, three had one in r²SCAN."}, "values": {"electron_phonon_coupling_lambda": null, "superconducting_temperature_K": null}, "structure": {"cell": {"a": 3.919}, "sites": [["Tl", "2a", 0, 0, 0]], "relaxed_in": "r²SCAN", "starting_structure": "a calculated one from the Materials Project"}, "ground_state": {"method": "r²SCAN", "program": "dft", "energy_above_hull_meV_per_atom": 5, "magnetic_order": "none"}, "notes_on_the_results": {"notes": ["No value is given. In r²SCAN it has an imaginary harmonic phonon, of 1.1i meV at q = (0.5, 0.5, 0) in the reciprocal axes of the cell that is given, which is small enough to be an error of the meshes or the functional. In that phonon, Tl has 100% of the atoms' mean square displacement. Of the mean square motion between Tl and its nearest neighbours (Tl), nearly all is across the bonds. There were 2 runs, in which the phonons' mesh, the k-points and the Fermi surface's mesh stood for supercells of the following widths. At 14, 41 and 115 Å, a calculated phonon was imaginary, at 1.2i meV. At 14, 54 and 115 Å, a calculated phonon was imaginary, at 1.1i meV. Spin–orbit coupling is left out, which may matter with Tl.", "The remaining notes are on the crystal's structure and ground state.", "r²SCAN puts another form of this element lower, and its energy above the hull is measured from that."]}, "run_times": {"this_property": ["r²SCAN single point (1 atom, 7×7×7 k-mesh): 3 s on 4 vCPUs (Intel Xeon).", "r²SCAN relaxation, 2 runs (1 atom, 2 steps): 3 s (15×15×15 k-mesh) and 4 s (20×20×20 k-mesh) on 4 vCPUs (AMD EPYC).", "r²SCAN DFPT electron–phonon coupling with its ground state, Boltzmann resistivity and Eliashberg equations, completed despite an imaginary phonon, 2 runs (1 atom, 4×4×4 q-mesh, 34×34×34 fine k- and q-mesh): 67 s (12×12×12 k-mesh) and 76 s (16×16×16 k-mesh) on 16 vCPUs (Intel Xeon).", "Together these used 39 vCPU-minutes."]}}